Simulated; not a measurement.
{"formula": "RbZn4(BO3)3", "space_group": "P2/c", "property": "surface energy and band edges", "of": {"face": "(0 0 1)", "terminations": ["half a plane of O, with Zn at 0.56 Å beneath it as cut", "half a plane of O, with RbBO at 1.03 Å beneath it as cut"]}, "method": {"name": "r²SCAN on a slab", "program": "dft"}, "notes": ["The cut leaves half of one plane on each side, and a face that ends in a whole plane can have very different values.", "The cut breaks 13.1 Rb–O (2.99 to 3.72 Å), 5.8 Zn–O (1.96 to 1.99 Å) and 1.5 B–O (1.37 Å) bonds per nm², for the two new faces together.", "The slab's two sides differ, so its energy and stress are their means, and any pair of numbers is in the order of the terminations.", "The slab is bare and stoichiometric. A learned potential (PET-OMat) chose its cut.", "The remaining notes are on the crystal's structure and ground state.", "The gap in r²SCAN is typically 20 to 30% too narrow, by our tests."], "caution": "Some of these results are doubtful; see the notes after them.", "values": {"mean_surface_energy_J_per_m2": null, "ionisation_energy_eV": null, "electron_affinity_eV": null}, "structure": {"cell": {"a": 6.854, "b": 5, "c": 12.696, "beta": 92.46}, "sites": [["Rb", "2e", 0, 0.2289, 0.25], ["Zn", "4g", 0.209, 0.3348, 0.5609], ["Zn", "4g", 0.487, 0.1494, 0.1246], ["B", "2f", 0.5, 0.6538, 0.25], ["B", "4g", 0.1897, 0.1531, 0.9535], ["O", "2f", 0.5, 0.3773, 0.25], ["O", "4g", 0.0436, 0.2525, 0.8914], ["O", "4g", 0.2628, 0.1057, 0.4381], ["O", "4g", 0.2737, 0.2956, 0.0378], ["O", "4g", 0.4065, 0.2087, 0.669]], "relaxed_in": "r²SCAN", "starting_structure": "a measured one from the Crystallography Open Database", "slab": {"atoms": 136, "thickness_A": 25.4, "surface_cell": {"a": 6.85, "b": 10.0, "gamma": 90.0}}}, "ground_state": {"method": "r²SCAN", "program": "dft", "energy_above_hull_meV_per_atom": 4, "magnetic_order": "none"}, "notes_on_the_results": {"notes": ["As cut, the slab has an electric field inside, from a polar cut or from charge that passes between its sides, and it wasn't relaxed. Another termination of this face needn't have one. Such a field tilts a slab's levels, and makes its energy depend on its thickness. So its figures are unreliable, and none is given as a value."], "on_the_method": {"known_error": "None applies, since it gives no value."}}, "run_times": {"this_property": ["The learned potential PET-OMat, first guess at the structure, which DFT may not use (34 atoms): 16 s on 4 vCPUs (AMD EPYC).", "The learned potential PET-OMat, screening and relaxations of candidate slabs, 4 runs: from 2.8 min (at most 128 atoms, 1 face) to 14 min (at most 128 atoms, 12 faces) on 16 vCPUs, summing to 27 min.", "r²SCAN relaxation in a fixed cell, 5 runs (cell with vacuum): from 40 s (68 atoms, 6 k-points, 7 steps) to 77 s (136 atoms, 6 k-points, 6 steps) on 16 vCPUs (AMD EPYC), summing to 4.8 min.", "r²SCAN single point, 12 runs: from 8 s (34 atoms, 40 k-points) to 10 min (136 atoms, 48 k-points, cell with vacuum) on 16 vCPUs (AMD EPYC), summing to 18 min.", "r²SCAN single point (34 atoms, 32 k-points): 41 s on 4 vCPUs (Intel Xeon).", "r²SCAN single point with band energies, 2 runs (cell with vacuum): 90 s (102 atoms, 8 k-points, bands at 22 k-points) and 2.1 min (136 atoms, 6 k-points, bands at 14 k-points) on 16 vCPUs (AMD EPYC).", "r²SCAN single point with band energies, 2 runs (34 atoms, 18 k-points, bands at 1 k-point): 19 to 25 s each on 4 vCPUs (Intel Xeon).", "HSE06 single point with band energies (34 atoms, 18 k-points, bands at 1 k-point): 19 s on 16 vCPUs (AMD EPYC).", "HSE06 single point, 2 runs (68 atoms, cell with vacuum): 44 s (3 k-points) and 57 s (4 k-points) on 16 vCPUs (AMD EPYC).", "Together these used 15 vCPU-hours.", "These runs were for 4 cuts of its faces together."]}}